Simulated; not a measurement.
{"material": "amorphous Ge₂₆Te₃₉Se₃₅", "family": "selector and phase-change alloys", "design": {"base": "Te", "second": "Ge", "second_percent": 26, "third": "Se", "third_percent": 35, "fourth": null, "fourth_percent": 0}, "nominal_atomic_percent": {"Ge": 26.0, "Se": 35.0, "Te": 39.0}, "method": "One cell of this glass, which learned potentials quenched from the melt and DFT then relaxed. One cell's values scatter about the glass's. The melts were cooled under a load, which was chosen to bring six trial glasses near their measured densities. So fast a quench leaves more disorder than a real glass has, and the composition may really crystallise or unmix. VASP then calculated the cells in r²SCAN+rVV10 at one k-point, without spin. A cell counts as relaxed if no force is over 0.15 eV/Å. A learned potential proposes how the ions follow a strain or a field, and directions in which it slides are pinned. That can leave one cell's modulus a fifth too high. The moduli are Voigt's averages, an upper bound. Neighbours are counted within 0.4 Å of the sum of their covalent radii but not across four-membered rings, and their means are over the atoms. The mean bond length averages each kind of bond's median. The formation energy is from the elements' crystals and molecules, whose runs had their own cutoff and k-meshes, with no correction. The electrons' responses are plain r²SCAN's. The spectrum is of independent electrons on a finer mesh, with the empty bands raised by HSE06's shift. Tauc's line is fitted where α is 100,000 to 400,000 per cm. The index is at 1550 nm, from that spectrum alone. The index leaves out the defects' absorption, below the Tauc gap or under 0.25 eV in r²SCAN. A nearly gapless cell's index can be a fifth from the others'.", "check_against_measurements": {"summary": "Against measurements on chalcogenide films and glasses, this method's mean error, and its root-mean-square error in a change, were: density 3% low and 4% (32 cases, and 1 with no value); Young's modulus 14% low and 20% (32 cases); index 7% high and 11% (18 cases); dielectric constant κ 4% high and 24% (8 cases, and 2 with no value); Tauc gap 22% low and 29% (27 cases). Over amorphous materials of all sorts, they were 1% high and 2% for 50 bond lengths, and 1% high and 13% for 53 coordination numbers. Between like materials the Tauc gap did no better than predicting no change. There were too few cases to judge dielectric constant κ. No formation energy or thermal conductivity was compared.", "properties": {"density": {"bar": "met", "least_change_taken_as_resolved": "10%"}, "Young's modulus": {"bar": "missed, with an error in a change of 20%, against a bar of 13% and 44% for predicting no change", "least_change_taken_as_resolved": "22%"}, "refractive index": {"bar": "missed, with an error in a change of 11%, against a bar of 3.5% and 22% for predicting no change", "least_change_taken_as_resolved": "13%"}, "mean bond length": {"bar": "missed, with an error in a change of 2.7% among films, against a bar of 2% and 22% for predicting no change", "least_change_taken_as_resolved": "4%"}, "mean coordination number": {"bar": "missed, with an error in a change of 13% (15% among films), against a bar of 10% and 69% for predicting no change", "least_change_taken_as_resolved": "17%"}}, "failed": {"Tauc gap, between like materials": "an error in a change of 29%, against a bar of 9% and 24% for predicting no change"}}, "atoms_in_the_cell": {"Ge": 26, "Se": 35, "Te": 39}, "density_g_per_cm3": 4.984, "youngs_modulus_gpa": 19.314, "mean_coordination": 2.6, "mean_bond_length_angstrom": 2.55, "formation_energy_ev_per_atom": -0.053, "bulk_modulus_gpa": 15.3, "shear_modulus_gpa": 7.488, "failures": [], "structure_from_the_learned_potential": {"cubic_cell_side_angstrom": 14.756, "positions_angstrom": {"Ge": [[5.821, 7.944, 12.038], [11.935, 0.762, 14.298], [9.415, 6.86, 10.046], [1.674, 11.975, 0.396], [14.27, 2.692, 0.68], [2.367, 12.318, 6.501], [3.01, 1.442, 6.459], [5.112, 13.711, 8.603], [12.931, 5.373, 5.145], [12.1, 5.814, 1.562], [10.45, 0.562, 7.788], [1.697, 3.506, 9.242], [9.931, 3.613, 14.228], [2.669, 2.678, 1.13], [12.71, 4.798, 8.882], [2.493, 14.3, 2.962], [2.54, 10.666, 2.318], [5.176, 12.215, 13.302], [11.804, 7.965, 7.474], [13.106, 12.114, 13.546], [11.937, 14.136, 10.797], [8.891, 8.707, 13.479], [14.651, 7.845, 2.999], [14.569, 10.552, 7.669], [3.742, 9.981, 9.005], [10.005, 2.367, 11.243]], "Se": [[1.453, 0.306, 5.013], [10.284, 4.732, 9.186], [1.432, 2.17, 13.944], [12.3, 1.11, 9.195], [13.19, 3.634, 6.804], [9.9, 8.744, 8.636], [10.969, 6.597, 5.72], [12.694, 9.831, 6.344], [0.964, 3.159, 2.636], [3.724, 12.326, 3.557], [3.319, 3.95, 10.986], [4.124, 0.931, 1.986], [0.006, 10.565, 14.228], [10.26, 0.007, 12.412], [0.197, 6.573, 5.022], [11.82, 3.484, 12.8], [9.976, 9.526, 0.652], [1.874, 1.219, 8.554], [6.43, 14.08, 12.384], [6.824, 7.746, 14.162], [1.735, 5.025, 7.468], [2.922, 12.99, 13.348], [8.192, 3.365, 12.662], [0.61, 13.767, 1.614], [13.448, 7.034, 8.893], [12.39, 8.018, 2.332], [8.872, 0.412, 4.781], [3.141, 12.453, 9.068], [5.007, 0.144, 6.533], [3.646, 7.241, 12.695], [9.863, 5.723, 0.733], [14.138, 10.29, 10.03], [12.277, 4.109, 3.248], [8.823, 10.609, 12.036], [14.727, 12.76, 6.986]], "Te": [[4.348, 4.616, 0.591], [10.92, 13.793, 3.573], [5.475, 2.978, 10.01], [6.763, 6.621, 9.949], [5.329, 9.394, 4.802], [4.881, 7.028, 6.185], [7.432, 12.626, 8.168], [14.308, 3.761, 10.712], [11.706, 13.042, 0.748], [7.273, 12.302, 4.31], [11.193, 11.907, 9.611], [2.051, 9.446, 6.871], [12.791, 0.765, 4.575], [10.523, 2.212, 5.676], [7.625, 6.428, 6.211], [6.32, 2.736, 4.852], [1.671, 9.674, 10.976], [2.441, 7.014, 10.456], [9.365, 10.46, 4.389], [8.415, 8.676, 2.572], [6.361, 10.104, 7.486], [6.688, 3.228, 1.015], [7.515, 13.446, 1.831], [0.269, 10.348, 3.546], [13.96, 5.388, 14.526], [10.406, 6.868, 12.399], [11.588, 10.328, 12.347], [1.363, 6.932, 1.045], [7.54, 4.66, 3.239], [7.721, 3.739, 7.115], [6.323, 11.228, 0.632], [8.234, 0.983, 9.056], [14.19, 13.991, 12.051], [10.002, 1.725, 1.2], [10.859, 12.882, 6.978], [3.882, 8.499, 2.106], [3.685, 3.941, 5.956], [5.918, 10.508, 11.344], [4.647, 0.41, 10.84]]}}, "structure_relaxed_by_dft": {"cubic_cell_side_angstrom": 14.748, "positions_angstrom": {"Ge": [[5.856, 7.749, 11.984], [11.957, 0.783, 14.309], [9.432, 6.876, 9.93], [1.751, 11.883, 0.402], [14.283, 2.866, 0.749], [2.426, 12.157, 6.474], [2.943, 1.453, 6.416], [5.066, 13.671, 8.633], [12.978, 5.38, 5.114], [12.098, 5.926, 1.595], [10.412, 0.51, 7.951], [1.606, 3.504, 9.223], [9.942, 3.686, 14.277], [2.738, 2.793, 1.119], [12.71, 4.844, 8.838], [2.562, 14.347, 2.898], [2.673, 10.69, 2.344], [5.136, 12.176, 13.276], [11.81, 7.984, 7.396], [13.165, 12.072, 13.72], [11.931, 14.05, 10.91], [8.879, 8.745, 13.352], [14.698, 7.923, 3.019], [14.532, 10.565, 7.667], [3.666, 9.825, 9.127], [10.07, 2.418, 11.272]], "Se": [[1.427, 0.32, 4.912], [10.305, 4.723, 9.141], [1.439, 2.226, 13.99], [12.347, 0.975, 9.262], [13.291, 3.67, 6.798], [9.848, 8.739, 8.475], [10.992, 6.553, 5.691], [12.701, 9.856, 6.279], [1.055, 3.369, 2.641], [3.888, 12.428, 3.457], [3.177, 3.878, 11.057], [4.193, 1.047, 1.996], [0.024, 10.471, 14.38], [10.248, 0.001, 12.463], [0.245, 6.604, 5.015], [11.835, 3.509, 12.855], [9.958, 9.652, 0.484], [1.731, 1.238, 8.469], [6.297, 14.082, 12.364], [6.888, 7.622, 14.095], [1.767, 5.084, 7.53], [2.8, 12.548, 13.069], [8.225, 3.436, 12.665], [0.72, 13.754, 1.508], [13.427, 7.08, 8.88], [12.412, 8.121, 2.426], [8.822, 0.38, 4.923], [3.114, 12.341, 9.062], [4.908, 0.107, 6.541], [3.618, 7.278, 12.613], [9.868, 5.816, 0.757], [13.987, 10.253, 9.987], [12.295, 4.136, 3.209], [8.485, 10.557, 11.807], [0.042, 12.743, 6.881]], "Te": [[4.489, 4.615, 0.387], [10.873, 13.941, 3.608], [5.329, 2.879, 10.153], [6.778, 6.629, 9.742], [5.393, 9.421, 4.89], [4.925, 7.027, 6.176], [7.443, 12.666, 8.084], [14.225, 3.779, 10.711], [11.714, 13.073, 0.855], [7.376, 12.465, 4.152], [11.116, 11.813, 9.776], [2.014, 9.344, 6.977], [12.721, 0.889, 4.813], [10.449, 2.225, 5.866], [7.603, 6.195, 6.338], [6.227, 2.629, 4.742], [1.49, 9.497, 10.967], [2.5, 6.891, 10.317], [9.467, 10.616, 4.171], [8.365, 8.783, 2.487], [6.353, 10.108, 7.562], [6.785, 3.235, 0.985], [7.58, 13.47, 1.609], [0.431, 10.391, 3.658], [13.955, 5.61, 14.531], [10.406, 6.901, 12.284], [11.643, 10.386, 12.481], [1.422, 7.056, 1.039], [7.511, 4.611, 3.31], [7.547, 3.427, 7.184], [6.399, 11.187, 0.54], [8.133, 0.912, 9.124], [14.215, 13.881, 12.139], [10.047, 1.767, 1.256], [10.698, 12.827, 7.09], [3.969, 8.515, 2.129], [3.706, 3.912, 5.894], [5.909, 10.378, 11.307], [4.405, 0.359, 10.889]]}}, "run_times": ["melt and quench on a learned NEP in LAMMPS, and an anneal on PET-MAD-S 1.6, 6 runs (100 atoms): 1,046 to 1,864 s each on 4 vCPUs (AMD EPYC).", "r²SCAN+rVV10 relaxation in VASP, 6 runs (100 atoms): 862 to 1,329 s each on 16 vCPUs (AMD EPYC, Intel Xeon).", "r²SCAN response to a field in VASP, with no result, 3 runs: 167 to 11,402 s each on 16 vCPUs (AMD EPYC, Intel Xeon).", "r²SCAN+rVV10 elastic constants in VASP, 6 runs (100 atoms): 848 to 1,336 s each on 16 vCPUs (AMD EPYC, Intel Xeon).", "HSE06 levels in VASP, 4 runs (100 atoms): 193 to 292 s each on 16 vCPUs (AMD EPYC, Intel Xeon).", "r²SCAN optical spectrum in VASP, 4 runs (100 atoms): 697 to 1,085 s each on 16 vCPUs (AMD EPYC, Intel Xeon).", "r²SCAN response to a field in VASP (100 atoms): 1,621 s on 16 vCPUs (Intel Xeon).", "r²SCAN+rVV10 force constants in VASP (100 atoms): 823 s on 16 vCPUs (Intel Xeon)."]}